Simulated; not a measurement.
{"formula": "TiRhAuZn", "space_group": "P4mm", "property": "Mössbauer parameters", "of": {"nucleus": "197Au"}, "method": {"name": "r²SCAN", "program": "dft", "known_error": "Those of linear gold(I) were 11 to 38% too small, and those of square-planar gold(III) up to 1.9 mm/s off, most of all where the measured one is near zero."}, "notes": ["Spin–orbit coupling is left out, which can move the gradients at and beside Au. In our tests it moved some heavy elements' by next to nothing, and Bi's in Bi₂Se₃ by over half.", "The line was fitted to shifts from −1.47 to +2.45 mm/s, so one outside that range may be further off."], "structure": {"cell": {"a": 2.96, "c": 6.924}, "sites": [["Ti", "1a", 0, 0, 0], ["Rh", "1b", 0.5, 0.5, 0.2242], ["Au", "1b", 0.5, 0.5, 0.7155], ["Zn", "1a", 0, 0, 0.4577]], "relaxed_in": "r²SCAN", "starting_structure": "a calculated one from the Alexandria database"}, "values": {"sites": {"Au": {"isomer_shift_mm_per_s": null, "quadrupole_splitting_mm_per_s": -0.57, "Vzz_1e21_V_per_m2": -5.4, "asymmetry": 0, "Vzz_axis": "along c"}}}, "ground_state": {"method": "r²SCAN", "program": "dft", "energy_above_hull_meV_per_atom": 85, "magnetic_order": "none"}, "notes_on_the_results": {"notes": ["The parameters are for atoms at rest. Velocities are for the γ ray of 77.3 keV. The splitting has the sign of eQVzz, for the ground level's tabulated quadrupole moment Q of +547 mb (Stone, IAEA, INDC(NDS)-0833, 2021).", "At Au the isomer shift comes out as +3.58 mm/s.", "By Löwdin's projections in the DFT code, Au's d orbitals hold 9.69 electrons, and dxy + dx²−y² − (dxz + dyz)/2 − dz² is +0.01, with z along the axis of Vzz. These counts move charge from anions to cations, so they compare only between sites with like neighbours, and to about 0.03 electron. A positive imbalance makes Vzz more positive, but uneven p orbitals, which aren't counted, often outweigh it.", "The isomer shift is against a source in Pt, from the density at the nucleus by a straight line that is fitted to the measured shifts of 12 sites. It misses those by nearly a fifth of their range, so the shift isn't given as a value."]}, "run_times": {"this_property": ["r²SCAN single point with electric field gradients (4 atoms, 15,884 k-points): 86 s on 4 vCPUs (Intel Xeon).", "r²SCAN single point with electric field gradients on a coarser k-mesh as a check (4 atoms, 6,272 k-points): 22 s on 4 vCPUs (Intel Xeon).", "r²SCAN single point (4 atoms, 3,388 k-points): 38 s on 4 vCPUs (Intel Xeon).", "Together these used 9.7 vCPU-minutes."]}}